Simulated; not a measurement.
{"formula": "RbMgInAs2", "space_group": "C2/m", "property": "electric field gradients and quadrupole couplings", "method": {"name": "r²SCAN+rVV10", "program": "dft", "known_error": "In our tests on 74 crystals, 83 quadrupole couplings of various elements lay typically 10% from the measured ones, and within 25% four times in five, though small ones can be far off."}, "notes": ["The gradients are for atoms at rest. Vzz is the tensor's principal value of largest size. A coupling is the size of eQVzz/h, for the isotope's tabulated quadrupole moment Q (Stone, IAEA, INDC(NDS)-0833, 2021). A site's number counts its element's sites in the structure's order.", "Spin–orbit coupling is left out, which can move the gradients at and beside In. In our tests it moved some heavy elements' by next to nothing, and Bi's in Bi₂Se₃ by over half."], "caution": "Some of these results are doubtful; see the notes after them.", "structure": {"cell": {"a": 13.965, "b": 4.396, "c": 10.025, "beta": 98.25}, "sites": [["Rb", "4i", 0.1508, 0, 0.1585], ["Mg", "4i", 0.1815, 0, 0.5687], ["In", "4i", 0.4478, 0, 0.3155], ["As", "4i", 0.1249, 0, 0.8111], ["As", "4i", 0.3709, 0, 0.5645]], "relaxed_in": "r²SCAN+rVV10", "starting_structure": "a calculated one from the Alexandria database"}, "values": {"sites": {"Rb": {"Vzz_1e21_V_per_m2": -3.91, "asymmetry": 0.77, "isotope": "87Rb", "quadrupole_coupling_size_MHz": 12.6, "highest_NQR_line_MHz": 6.9}, "Mg": {"Vzz_1e21_V_per_m2": 0.87, "asymmetry": 0.49, "isotope": "25Mg", "quadrupole_coupling_size_MHz": 4.18, "highest_NQR_line_MHz": 1.2}, "In": {"Vzz_1e21_V_per_m2": 10.7, "asymmetry": 0.5, "isotope": "115In", "quadrupole_coupling_size_MHz": 201, "highest_NQR_line_MHz": 32.8}, "As1": {"Vzz_1e21_V_per_m2": -14.0, "asymmetry": 0.96, "Vzz_axis": "at 23° to its shortest bond (to Mg)", "isotope": "75As", "quadrupole_coupling_size_MHz": 106, "highest_NQR_line_MHz": 60.3}, "As2": {"Vzz_1e21_V_per_m2": -10.9, "asymmetry": 0.58, "Vzz_axis": "along b", "isotope": "75As", "quadrupole_coupling_size_MHz": 81.7, "highest_NQR_line_MHz": 43.1}}}, "ground_state": {"method": "r²SCAN+rVV10", "program": "dft", "energy_above_hull_meV_per_atom": 12, "magnetic_order": "none"}, "notes_on_the_results": {"notes": ["By Löwdin's projections, As1's p orbital along the axis of Vzz holds 1.61 electrons, and the two across it 1.28 each on average; As2's p orbital along the axis of Vzz holds 1.67 electrons, and the two across it 1.43 each on average. These counts move charge from anions to cations, so they compare only between sites with like neighbours, and to about 0.03 electron. In our tests such counts followed large changes of a gradient, but not always those of about 10%.", "Where the asymmetry is near 1, Vzz's sign and axis say little.", "The remaining notes are on the crystal's structure and ground state.", "At its size, the gap in r²SCAN+rVV10 is typically 20 to 40% too narrow, by our tests, and can be under half the real one."]}, "run_times": {"this_property": ["r²SCAN+rVV10 single point with electric field gradients (10 atoms, 144 k-points): 12 s on 16 vCPUs (Intel Xeon).", "r²SCAN+rVV10 single point (10 atoms, 144 k-points): 16 s on 16 vCPUs (Intel Xeon).", "Together these used 7.5 vCPU-minutes."]}}